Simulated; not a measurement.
{"formula": "Ni3ZnN", "space_group": "Pm-3m", "property": "Bader charges", "method": {"name": "r²SCAN, with Bader's analysis of the density", "program": "our DFT code", "known_error": "In our tests on over 100 crystals, our DFT code's and VASP's mean charges of an element differed by 0.01 e in the median, and by about 0.3 e at most, in perchlorates, where our DFT code's match a calculation with all the electrons."}, "notes": ["A Bader charge is not an oxidation state: in a salt it's usually smaller, and in an alloy it also counts how the atoms share the space.", "Our own script averages the atoms' charges, and gives any maximum of the density on a bond between two like atoms of a non-metal or metalloid to those atoms.", "Electrons between the atoms, as in an electride, count as an atom's unless the density has a maximum there."], "values": {"mean_charges_e": {"Ni": 0.32, "Zn": 0.28, "N": -1.24}, "mean_basin_volumes_Å3": {"Ni": 10.6, "Zn": 12.3, "N": 7.6}}, "structure": {"cell": {"a": 3.725}, "sites": [["Ni", "3c", 0, 0.5, 0.5], ["Zn", "1a", 0, 0, 0], ["N", "1b", 0.5, 0.5, 0.5]], "relaxed_in": "r²SCAN", "starting_structure": "a calculated one from the Materials Project"}, "ground_state": {"method": "r²SCAN", "program": "our DFT code", "energy_above_hull_meV_per_atom": 0, "magnetic_order": "none"}, "run_times": {"this_property": ["Our DFT code, r²SCAN single point with Bader charges (5 atoms, 13×13×13 k-mesh): 11 s on 4 vCPUs (AMD EPYC)."]}}